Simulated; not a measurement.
{"formula": "Na2(IO3)(OH)", "space_group": "Pmn2_1", "property": "relaxed structure and formation energy", "method": {"name": "r²SCAN", "program": "dft", "known_error": "On oxides and halides in our tests, it missed measured formation enthalpies by 0.07 eV per atom and volumes by 1% on average. Its competing phases and elements may have used any of our builds. Put on one zero, their energies agreed within 0.13 meV per atom in nine of ten, but about one magnetic run in fifty ended in another state."}, "notes": ["A learned potential took the relaxation's first steps, and DFT finished it. No distortion of lower symmetry was looked for, except any that an order of spins or orbitals brings, so the crystal may be unstable against one.", "The values with spin–orbit coupling rest on a further run, with no atom moved. All the others leave it out.", "The hull is built from a list of measured and predicted phases of these elements, in the same method. Most of those were relaxed by a learned potential and then loosely by DFT, which in a few left the potential's cell as it was.", "A label such as O1 counts that element's sites, in the structure's order.", "The formation energy is relative to bcc Na, H₂ molecules, solid I₂ and O₂ molecules.", "Our list of phases has no other structure of this formula, so none was compared.", "The gap in r²SCAN is typically 20 to 30% too narrow, by our tests.", "With spin–orbit coupling a gap in r²SCAN is usually too narrow, so it needn't be nearer the real one than the gap without."], "structure": {"cell": {"a": 6.795, "b": 5.529, "c": 5.671}, "sites": [["Na", "4b", 0.2288, 0.0165, 0], ["H", "2a", 0, 0.7166, 0.1778], ["I", "2a", 0, 0.5088, 0.606], ["O", "2a", 0, 0.2081, 0.7441], ["O", "2a", 0, 0.8575, 0.2783], ["O", "4b", 0.2017, 0.656, 0.7602]], "relaxed_in": "r²SCAN", "before_relaxation": {"source": "a calculated one from the Alexandria database", "space_group": "Pmn2_1", "cell": {"a": 6.909, "b": 5.618, "c": 5.791}, "sites": [["Na", "4b", 0.2283, 0.0172, 0], ["H", "2a", 0, 0.7138, 0.184], ["I", "2a", 0, 0.5123, 0.6091], ["O", "2a", 0, 0.2113, 0.7424], ["O", "2a", 0, 0.8555, 0.2816], ["O", "4b", 0.2017, 0.6577, 0.7607]]}}, "values": {"formation_energy_eV_per_atom": -1.135, "energy_above_hull_meV_per_atom": 40, "cohesive_energy_eV_per_atom": 3.27, "band_gap_eV": 4.09, "gap_is_direct": true, "least_direct_gap_eV": 4.09, "density_g_per_cm3": 3.71, "volume_Å3_per_atom": 13.32, "magnetic_order": "none", "formation_energy_with_spin_orbit_eV_per_atom": -1.127, "band_gap_with_spin_orbit_eV": 3.92, "least_direct_gap_with_spin_orbit_eV": 4.0, "dimensions_of_bonding": 3, "is_polar": true, "nearest_neighbours_Å": {"H–O": 0.97, "I–O": 1.82, "Na–O": 2.34}, "neighbours": {"Na": "6 O at 2.34 to 2.62 Å [NaO₆ octahedron, uneven bonds, angles 83 to 100°]", "H": "1 O at 0.97 Å, facing 2 O at 2.76 Å (O–H···O 127°, beyond van der Waals contact)", "I": "3 O (2 at 1.82 and 1 at 1.84 Å) [IO₃ trigonal pyramid]", "O1": "1 I at 1.84 Å and 4 Na (2 at 2.38 and 2 at 2.62 Å)", "O2": "1 H at 0.97 Å and 4 Na (2 at 2.34 and 2 at 2.38 Å)", "O3": "1 I at 1.82 Å and 2 Na at 2.38 and 2.42 Å"}, "shortest_distances_of_other_pairs_Å": {"Na–Na": 2.86}, "lowest_mixture_of_other_formulas": [{"formula": "NaIO3", "space_group": "Pnma", "share_of_atoms": 0.433, "formation_energy_eV_per_atom": -0.956, "structure_is_from": "the Materials Project"}, {"formula": "Na5IO6", "space_group": "C2/m", "share_of_atoms": 0.346, "formation_energy_eV_per_atom": -1.462, "structure_is_from": "the Materials Project"}, {"formula": "NaOH·4H2O", "space_group": "C2", "share_of_atoms": 0.144, "formation_energy_eV_per_atom": -1.146, "structure_is_from": "the Materials Project"}, {"formula": "NaI·2H2O", "space_group": "P-1", "share_of_atoms": 0.077, "formation_energy_eV_per_atom": -1.161, "structure_is_from": "the Materials Project"}], "energy_above_that_mixture_meV_per_atom": 40}, "notes_on_the_results": {"notes": ["Through its 6 O, Na shares faces with 2 Na, edges with 2 Na, and corners with 4 Na (Na–O–Na 125 to 140°) and 4 I. Through its 3 O, I shares corners with 8 Na.", "No moments survive from a start with parallel spins.", "The band gap is direct, at a point near k = (0.1, 0.5, 0). The conduction bands are as low at a point near k = (0.12, 0.5, 0.1), to within 0.01 eV. Here k is in the reciprocal axes of the conventional cell."]}, "run_times": {"relaxation_and_ground_state": ["The learned potential PET-MAD, first guess at the structure, which DFT may not use (16 atoms): 14 s on 4 vCPUs (AMD EPYC).", "r²SCAN single point, 3 runs (16 atoms): from 14 s (36 k-points) to 35 s (200 k-points) on 4 vCPUs, summing to 66 s.", "r²SCAN relaxation (16 atoms, 48 k-points, 7 steps): 28 s on 4 vCPUs (Intel Xeon).", "r²SCAN single point with band energies (16 atoms, 48 k-points, bands at 76 k-points): 12 s on 16 vCPUs (Intel Xeon).", "r²SCAN single point with band energies, 2 runs (16 atoms, 48 k-points): 20 s (bands at 42 k-points) and 27 s (bands at 28 k-points) on 4 vCPUs (Intel Xeon).", "r²SCAN+SOC single point with band energies, 2 runs (16 atoms, 36 k-points): 11 s (with a search for the band edges over many further k-points) and 16 s (bands at 16 k-points) on 16 vCPUs (Intel Xeon).", "Together these used 21 vCPU-minutes."]}}